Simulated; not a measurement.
{"formula": "Cr3W(PO4)6", "space_group": "P1", "property": "electric field gradients and quadrupole couplings", "method": {"name": "r²SCAN+U (U = 1 eV on Cr and 3 eV on W)", "program": "dft", "known_error": "In our tests on 74 crystals, none a known magnet or with a U, 83 quadrupole couplings lay typically 10% from the measured ones, but small ones can be far off, and in four salts with nearly degenerate d orbitals Fe's Mössbauer splittings were mostly 1.6 to 3 times too large."}, "notes": ["The gradients are for atoms at rest. Vzz is the tensor's principal value of largest size. A coupling is the size of eQVzz/h, for the isotope's tabulated quadrupole moment Q (Stone, IAEA, INDC(NDS)-0833, 2021). A site's number counts its element's sites in the structure's order.", "Spin–orbit coupling is left out, which can move the gradients at and beside W. In our tests it moved some heavy elements' by next to nothing, and Bi's in Bi₂Se₃ by over half.", "We haven't compared a gradient at W with measurement, so the known error doesn't cover it.", "The gradients are those of the magnetic state, whose order, uneven filling of the orbitals or slight distortion can give a site a gradient or an asymmetry that the structure's symmetry forbids. Where it makes a site's atoms differ, the largest is given. An NQR line leaves out the hyperfine field of that order, which would split it.", "The remaining notes are on the crystal's structure and ground state.", "r²SCAN+U can choose the wrong magnetic order, or give one to a crystal that really has none.", "With a U, an order of the d orbitals can distort a crystal far more than it really does."], "caution": "The crystal's structure or ground state is in some doubt; see the notes after the results.", "values": {"sites": {"Cr1": {"Vzz_1e21_V_per_m2": -7.61, "asymmetry": 0.12, "isotope": "53Cr", "quadrupole_coupling_size_MHz": 27.6, "highest_NQR_line_MHz": 13.8}, "Cr2": {"Vzz_1e21_V_per_m2": -7.65, "asymmetry": 0.54, "isotope": "53Cr", "quadrupole_coupling_size_MHz": 27.8, "highest_NQR_line_MHz": 14.5}, "Cr3": {"Vzz_1e21_V_per_m2": -7.45, "asymmetry": 0.54, "isotope": "53Cr", "quadrupole_coupling_size_MHz": 27.0, "highest_NQR_line_MHz": 14.1}, "W": {"Vzz_1e21_V_per_m2": -2.29, "asymmetry": 0.63}, "P1": {"Vzz_1e21_V_per_m2": 3.85, "asymmetry": 0.31}, "P2": {"Vzz_1e21_V_per_m2": 3.96, "asymmetry": 0.39}, "P3": {"Vzz_1e21_V_per_m2": 3.62, "asymmetry": 0.27}, "P4": {"Vzz_1e21_V_per_m2": 3.82, "asymmetry": 0.6}, "P5": {"Vzz_1e21_V_per_m2": 3.61, "asymmetry": 0.54}, "P6": {"Vzz_1e21_V_per_m2": 3.73, "asymmetry": 0.46}, "O1": {"Vzz_1e21_V_per_m2": 9.89, "asymmetry": 0.16, "Vzz_axis": "at 13° to its shortest bond (to P)", "isotope": "17O", "quadrupole_coupling_size_MHz": 6.12, "highest_NQR_line_MHz": 1.83}, "O2": {"Vzz_1e21_V_per_m2": 9.68, "asymmetry": 0.25, "Vzz_axis": "at 13° to its shortest bond (to P)", "isotope": "17O", "quadrupole_coupling_size_MHz": 5.99, "highest_NQR_line_MHz": 1.78}, "O3": {"Vzz_1e21_V_per_m2": 10.7, "asymmetry": 0.21, "Vzz_axis": "towards a neighbouring P", "isotope": "17O", "quadrupole_coupling_size_MHz": 6.64, "highest_NQR_line_MHz": 1.97}, "O4": {"Vzz_1e21_V_per_m2": 9.99, "asymmetry": 0.3, "Vzz_axis": "at 13° to its shortest bond (to P)", "isotope": "17O", "quadrupole_coupling_size_MHz": 6.18, "highest_NQR_line_MHz": 1.82}, "O5": {"Vzz_1e21_V_per_m2": 9.44, "asymmetry": 0.22, "Vzz_axis": "at 14° to its shortest bond (to P)", "isotope": "17O", "quadrupole_coupling_size_MHz": 5.85, "highest_NQR_line_MHz": 1.74}, "O6": {"Vzz_1e21_V_per_m2": 10.6, "asymmetry": 0.16, "Vzz_axis": "towards a neighbouring P", "isotope": "17O", "quadrupole_coupling_size_MHz": 6.55, "highest_NQR_line_MHz": 1.96}, "O7": {"Vzz_1e21_V_per_m2": 10.3, "asymmetry": 0.04, "Vzz_axis": "towards a neighbouring P", "isotope": "17O", "quadrupole_coupling_size_MHz": 6.38, "highest_NQR_line_MHz": 1.91}, "O8": {"Vzz_1e21_V_per_m2": 10.2, "asymmetry": 0.2, "Vzz_axis": "at 12° to its shortest bond (to P)", "isotope": "17O", "quadrupole_coupling_size_MHz": 6.33, "highest_NQR_line_MHz": 1.88}, "O9": {"Vzz_1e21_V_per_m2": 10.4, "asymmetry": 0.26, "Vzz_axis": "at 13° to its shortest bond (to P)", "isotope": "17O", "quadrupole_coupling_size_MHz": 6.41, "highest_NQR_line_MHz": 1.9}, "O10": {"Vzz_1e21_V_per_m2": 10.0, "asymmetry": 0.27, "Vzz_axis": "towards a neighbouring P", "isotope": "17O", "quadrupole_coupling_size_MHz": 6.22, "highest_NQR_line_MHz": 1.84}, "O11": {"Vzz_1e21_V_per_m2": 9.85, "asymmetry": 0.49, "Vzz_axis": "towards a neighbouring P", "isotope": "17O", "quadrupole_coupling_size_MHz": 6.1, "highest_NQR_line_MHz": 1.75}, "O12": {"Vzz_1e21_V_per_m2": 10.3, "asymmetry": 0.52, "Vzz_axis": "towards a neighbouring P", "isotope": "17O", "quadrupole_coupling_size_MHz": 6.4, "highest_NQR_line_MHz": 1.83}, "O13": {"Vzz_1e21_V_per_m2": 10.1, "asymmetry": 0.16, "Vzz_axis": "towards a neighbouring P", "isotope": "17O", "quadrupole_coupling_size_MHz": 6.23, "highest_NQR_line_MHz": 1.86}, "O14": {"Vzz_1e21_V_per_m2": 9.44, "asymmetry": 0.09, "Vzz_axis": "towards a neighbouring P", "isotope": "17O", "quadrupole_coupling_size_MHz": 5.84, "highest_NQR_line_MHz": 1.75}, "O15": {"Vzz_1e21_V_per_m2": 9.88, "asymmetry": 0.28, "Vzz_axis": "at 13° to its shortest bond (to P)", "isotope": "17O", "quadrupole_coupling_size_MHz": 6.12, "highest_NQR_line_MHz": 1.81}, "O16": {"Vzz_1e21_V_per_m2": 10.1, "asymmetry": 0.1, "Vzz_axis": "towards a neighbouring P", "isotope": "17O", "quadrupole_coupling_size_MHz": 6.23, "highest_NQR_line_MHz": 1.87}, "O17": {"Vzz_1e21_V_per_m2": 10.6, "asymmetry": 0.34, "Vzz_axis": "towards a neighbouring P", "isotope": "17O", "quadrupole_coupling_size_MHz": 6.54, "highest_NQR_line_MHz": 1.92}, "O18": {"Vzz_1e21_V_per_m2": 10.2, "asymmetry": 0.28, "Vzz_axis": "towards a neighbouring P", "isotope": "17O", "quadrupole_coupling_size_MHz": 6.34, "highest_NQR_line_MHz": 1.87}, "O19": {"Vzz_1e21_V_per_m2": 10.5, "asymmetry": 0.34, "Vzz_axis": "at 14° to its shortest bond (to P)", "isotope": "17O", "quadrupole_coupling_size_MHz": 6.48, "highest_NQR_line_MHz": 1.9}, "O20": {"Vzz_1e21_V_per_m2": 9.65, "asymmetry": 0.15, "Vzz_axis": "towards a neighbouring P", "isotope": "17O", "quadrupole_coupling_size_MHz": 5.97, "highest_NQR_line_MHz": 1.78}, "O21": {"Vzz_1e21_V_per_m2": 10.2, "asymmetry": 0.17, "Vzz_axis": "towards a neighbouring P", "isotope": "17O", "quadrupole_coupling_size_MHz": 6.33, "highest_NQR_line_MHz": 1.89}, "O22": {"Vzz_1e21_V_per_m2": 10.4, "asymmetry": 0.29, "Vzz_axis": "towards a neighbouring P", "isotope": "17O", "quadrupole_coupling_size_MHz": 6.41, "highest_NQR_line_MHz": 1.89}, "O23": {"Vzz_1e21_V_per_m2": 9.49, "asymmetry": 0.11, "Vzz_axis": "towards a neighbouring P", "isotope": "17O", "quadrupole_coupling_size_MHz": 5.88, "highest_NQR_line_MHz": 1.76}, "O24": {"Vzz_1e21_V_per_m2": 10.5, "asymmetry": 0.45, "Vzz_axis": "at 12° to its shortest bond (to P)", "isotope": "17O", "quadrupole_coupling_size_MHz": 6.5, "highest_NQR_line_MHz": 1.88}}}, "structure": {"cell": {"a": 8.269, "b": 8.277, "c": 8.659, "alpha": 61.6, "beta": 61.64, "gamma": 60.09}, "sites": [["Cr", "1a", 0, 0, 0], ["Cr", "1a", 0.2056, 0.2193, 0.3548], ["Cr", "1a", 0.4999, 0.5048, 0.4848], ["W", "1a", 0.7135, 0.7189, 0.8424], ["P", "1a", 0.1119, 0.3837, 0.6667], ["P", "1a", 0.3144, 0.893, 0.179], ["P", "1a", 0.3807, 0.8331, 0.6654], ["P", "1a", 0.6054, 0.3181, 0.1803], ["P", "1a", 0.8281, 0.1168, 0.6691], ["P", "1a", 0.8847, 0.6114, 0.1838], ["O", "1a", 0.0205, 0.0924, 0.5092], ["O", "1a", 0.0418, 0.4052, 0.2091], ["O", "1a", 0.056, 0.2308, 0.8496], ["O", "1a", 0.0775, 0.3806, 0.5115], ["O", "1a", 0.1146, 0.964, 0.1559], ["O", "1a", 0.2333, 0.8511, 0.8501], ["O", "1a", 0.3142, 0.3746, 0.6301], ["O", "1a", 0.3354, 0.0497, 0.2034], ["O", "1a", 0.3375, 0.6965, 0.33], ["O", "1a", 0.367, 0.0261, 0.5093], ["O", "1a", 0.3748, 0.6766, 0.624], ["O", "1a", 0.3953, 0.3423, 0.2209], ["O", "1a", 0.4768, 0.8579, 0.9933], ["O", "1a", 0.5872, 0.7612, 0.687], ["O", "1a", 0.6301, 0.354, 0.3255], ["O", "1a", 0.6528, 0.4851, 0.9947], ["O", "1a", 0.6672, 0.314, 0.6353], ["O", "1a", 0.6934, 0.6276, 0.3406], ["O", "1a", 0.7511, 0.1221, 0.1586], ["O", "1a", 0.7597, 0.9565, 0.6951], ["O", "1a", 0.844, 0.6608, 0.0038], ["O", "1a", 0.857, 0.0598, 0.851], ["O", "1a", 0.9566, 0.586, 0.6981], ["O", "1a", 0.9607, 0.7611, 0.1493]], "relaxed_in": "r²SCAN+U (U = 1 eV on Cr and 3 eV on W)", "starting_structure": "a calculated one from the Materials Project"}, "ground_state": {"method": "r²SCAN+U", "program": "dft", "energy_above_hull_meV_per_atom": 28, "magnetic_order": "ferromagnetic"}, "notes_on_the_results": {"notes": ["By Löwdin's projections, O17's p orbital along the axis of Vzz holds 1.53 electrons, and the two across it 1.76 each on average; O3's p orbital along the axis of Vzz holds 1.53 electrons, and the two across it 1.77 each on average; O6's p orbital along the axis of Vzz holds 1.53 electrons, and the two across it 1.78 each on average. These counts move charge from anions to cations, so they compare only between sites with like neighbours, and to about 0.03 electron. In our tests such counts followed large changes of a gradient, but not always those of about 10%.", "The remaining notes are on the crystal's structure and ground state.", "The crystal's relaxation began in space group R3 with 34 atoms in the primitive cell, and didn't keep that symmetry.", "The electrons with a U may settle in several states, and this is the lowest that a search found in this cell.", "In our tests on oxides of tetravalent or pentavalent Cr, so narrow a gap in r²SCAN with a U was typically a quarter of HSE06's. So it may be several times too narrow, though the only one that we could set against measurement was too wide."]}, "run_times": {"this_property": ["r²SCAN+U single point with electric field gradients (34 atoms, 192 k-points, spin-polarised): 5.1 min on 16 vCPUs (AMD EPYC).", "r²SCAN+U single point (34 atoms, 192 k-points, spin-polarised): 6.6 min on 16 vCPUs (AMD EPYC).", "Together these used 3.1 vCPU-hours."]}}